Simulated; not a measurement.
{"formula": "YRh4CuSn2", "space_group": "R-3m", "property": "optical response and colour of a metal", "method": {"name": "r²SCAN", "program": "dft", "known_error": "In our tests on 21 metals, its reflectance near 633 nm missed the measured one by 4 percentage points in the median, but by 19 to 28 in copper, TiN and AuAl₂, and in an earlier test by 38 in VN."}, "notes": ["The spectrum is that of independent particles, without local fields or spin–orbit coupling. The free electrons' damping isn't calculated, but taken as 0.1 eV. The transitions between bands are smeared by 0.1 eV, and their lifetimes, which would smooth peaks and dips, are left out.", "A reflectance is a flat surface's at normal incidence, and the colour is that of its mirror reflection in daylight. They and ε are means over polarisations. The film is free-standing and has that mean ε, and the sunlight is AM1.5G. The sphere is far smaller than the wavelength, and a value for a range is a mean over photon energy. The dip is the lowest clear local minimum from 390 to 750 nm, and its place is only rough.", "The lowest plasmon is taken as the first energy at which ε₁ rises through zero with an ε₂ under 2, or under 5 if that zero is sharp. The strongest peak of energy loss can lie far higher. Over 8 eV ε₁ often grazes zero, so the plasmon can be many eV wide, and another zero could have counted. Its energy hasn't been tested against measurement."], "structure": {"cell": {"a": 4.475, "c": 22.662}, "sites": [["Y", "3a", 0, 0, 0], ["Rh", "6c", 0, 0, 0.1271], ["Rh", "6c", 0, 0, 0.386], ["Cu", "3b", 0, 0, 0.5], ["Sn", "6c", 0, 0, 0.2444]], "relaxed_in": "r²SCAN", "starting_structure": "a calculated one from the Alexandria database"}, "values": {"unscreened_plasma_energy_of_free_electrons_eV": 3.68, "least_unscreened_plasma_energy_over_polarisations_eV": 2.55, "polarisation_of_plasmon_and_onset": "across c", "lowest_plasmon_eV": 13.91, "interband_onset_eV": null, "reflectance_percent": {"450 nm": 46, "550 nm": 50, "633 nm": 48, "650 nm": 48}, "permittivity_at_633_nm": {"ε1": 7.5, "ε2": 19}, "dip_in_reflectance": {"wavelength_nm": 740, "reflectance_percent": 45}, "interband_ε2": {"0.5 eV": 44, "0.75 eV": 30, "1 eV": 23, "1.25 eV": 25, "1.5 eV": 17, "2 eV": 19, "3 eV": 16, "5 eV": 7.3}, "colour_CIELAB": {"L*": 76, "a*": -2, "b*": 3, "C*": 3}, "sunlight_absorbed_by_an_opaque_piece_percent": 48, "daylight_through_a_10_nm_film_percent": 24, "width_of_hyperbolic_range_eV": 0.0, "absorption_of_a_small_sphere_in_water_um2_per_um3": {"400 to 700 nm": 13, "700 to 1350 nm": 6.1}, "mean_interband_ε2_from_800_to_2500_nm": 27}, "ground_state": {"method": "r²SCAN", "program": "dft", "energy_above_hull_meV_per_atom": 22, "magnetic_order": "none"}, "notes_on_the_results": {"notes": ["The free electrons' plasma energy is 3.68 eV (4.1 across c and 2.6 along c). The plasmon is given for light polarised across c, where the crystal conducts best. That polarisation's ε₁ first rises through zero at 1.14 eV, but with an ε₂ of 25 that is too damped to count as a plasmon. The lowest zero that is sharp, or has little loss, is the plasmon at 13.91 eV.", "For light polarised across c, the ε₂ of the transitions between bands is already over 1 at 0.3 eV, the lowest energy that is looked at, so no onset is given. A clear window, in which it stays under 1 just above the plasmon, is looked for only where the plasmon lies under 5 eV.", "At 633 nm, depending on the polarisation, it reflects 47% across c and 50% along c, a contrast of 3 points.", "Between 0.5 and 5 eV, a small sphere of it in water absorbs with its most prominent peak at 1.59 eV, where its cross-section for each volume is 9.4 μm² per μm³ and ε is 0.77 + 13i for the polarisation that absorbs most. By 5 eV that cross-section has risen further, to 54. The sphere's plasmon needs ε₁ near −3.5 and a small ε₂.", "From 0.41 eV to 1.14 eV, ε₁ is negative for one polarisation and positive for another, and that is the widest of several such stretches. But to count as hyperbolic it has to be larger in size than ε₂ in both, and no such range is 0.05 eV wide. Within that stretch it comes nearest at 0.72 eV, where ε is −19 + 39i across c and 12 + 26i along c."]}, "run_times": {"this_property": ["r²SCAN single point with independent-particle optics (8 atoms, 500 k-points, 129 bands, k·p interpolation between the k-points): 89 s on 4 vCPUs (AMD EPYC)."]}}